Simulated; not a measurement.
{"formula": "BiGaIr2S6", "space_group": "P2_1/m", "property": "effective masses", "method": {"name": "r²SCAN without spin–orbit coupling or phonons, as the bare bands' conductivity masses, averaged over each edge's carriers at 300 K", "program": "The DFT code and BoltzTraP2 26.3.1", "known_error": "In our tests against HSE06 with spin–orbit coupling, r²SCAN's mean masses were 8% off for the electrons of 12 semiconductors and 13% off for the holes of nine, which were mostly too light."}, "notes": ["A carrier's mass is the harmonic mean over directions.", "The distance to the next band is the least at one k-point, among the states within 0.1 eV of the edge.", "Spin–orbit coupling on its heavy atoms can change the masses markedly.", "Coordinates of k are in the reciprocal axes of the conventional cell."], "caution": "The crystal's structure or ground state is in some doubt; see the notes after the results.", "structure": {"cell": {"a": 10.56, "b": 3.683, "c": 11.565, "beta": 116.24}, "sites": [["Bi", "2e", 0.0995, 0.25, 0.372], ["Ga", "2e", 0.6623, 0.25, 0.9211], ["Ir", "2e", 0.2516, 0.25, 0.7526], ["Ir", "2e", 0.4572, 0.25, 0.3532], ["S", "2e", 0.0499, 0.25, 0.7963], ["S", "2e", 0.2537, 0.25, 0.1446], ["S", "2e", 0.4587, 0.25, 0.7228], ["S", "2e", 0.6322, 0.25, 0.5699], ["S", "2e", 0.6399, 0.25, 0.107], ["S", "2e", 0.8554, 0.25, 0.3917]], "relaxed_in": "r²SCAN", "starting_structure": "a calculated one from the Open Quantum Materials Database"}, "values": {"electron_mass_mₑ": 1.0, "electron_masses_by_direction_mₑ": {"along b": 0.56, "at 15° from the normal to the ab plane": 1.1, "at 15° from a": 6.8}, "electron_density_of_states_mass_mₑ": 2.6, "effective_density_of_conduction_states_at_300_K_per_cm3": 1.1e+20, "conduction_bottom_at": "near k = (0, 0.29, 0)", "distance_to_the_next_conduction_band_eV": 0.19, "hole_mass_mₑ": 0.91, "hole_masses_by_direction_mₑ": {"at 19° from the normal to the bc plane": 0.53, "along b": 1.3, "at 19° from c": 1.6}, "hole_density_of_states_mass_mₑ": 1.0, "effective_density_of_valence_states_at_300_K_per_cm3": 2.5e+19, "valence_top_at": "zone-boundary point k = (0.5, 0, 0)", "distance_to_the_next_valence_band_eV": 0.31}, "ground_state": {"method": "r²SCAN", "program": "dft", "energy_above_hull_meV_per_atom": 28, "magnetic_order": "none"}, "notes_on_the_results": {"notes": ["The remaining notes are on the crystal's structure and ground state.", "Spin–orbit coupling narrows the gap in r²SCAN little, if at all. In our tests on such compounds of Pb, Bi or Po, that gap was typically 20 to 30% narrower than HSE06's, which may itself be too wide."]}, "run_times": {"this_property": ["r²SCAN single point with band energies, 5 runs (20 atoms, 24 k-points): from 15 s (bands at 46 k-points) to 38 s (bands at 320 k-points) on 16 vCPUs (AMD EPYC), summing to 2.3 min.", "r²SCAN single point with band energies (20 atoms, 24 k-points, bands at 1 k-point): 20 s on 4 vCPUs (AMD EPYC).", "BoltzTraP2, band interpolation and Boltzmann transport (20 atoms, 4 bands, 558 irreducible k-points): 5 s on 4 vCPUs (AMD EPYC).", "Together these used 39 vCPU-minutes."]}}